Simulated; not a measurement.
{"formula": "K3TaF8", "space_group": "P6_3mc", "property": "elastic stiffness", "method": {"name": "r²SCAN, from the stresses under strains of about 1% with the atoms relaxed, at 0 K", "program": "dft", "known_error": "In our tests of r²SCAN on semiconductors and insulators without moments, the bulk modulus was typically 6% from the measured one (167 crystals), and the shear modulus 4%, mostly too high (57)."}, "notes": ["The constants are the independent ones, in Voigt's notation, with x along a and y in the plane of a and b.", "The first three moduli are a polycrystal's, as Hill's means of Reuss's and Voigt's bounds, and they give the sound speeds and the Debye temperature. The hydrostatic bulk modulus is a single crystal's, in the limit of zero pressure. The minimum conductivity is Cahill's estimate of what vibrations alone would carry in the same solid fully disordered, at high temperature, and isn't the crystal's.", "An elastically stable crystal can still have unstable vibrations.", "The values leave out spin–orbit coupling.", "The remaining notes are on the crystal's structure and ground state.", "The gap of a halide in r²SCAN is typically 25 to 35% too narrow, by our tests."], "values": {"bulk_modulus_GPa": 32.9, "shear_modulus_GPa": 14.3, "young_modulus_GPa": 37.5, "poisson_ratio": 0.31, "elastically_stable": true, "elastic_constants_GPa": {"C11": 55.6, "C12": 29.5, "C13": 19.9, "C33": 49.0, "C44": 14.4}, "density_g_per_cm3": 4.09, "hydrostatic_bulk_modulus_GPa": 32.6, "bulk_modulus_bounds_GPa": [32.6, 33.2], "shear_modulus_bounds_GPa": [14.2, 14.4], "universal_anisotropy_index": 0.09, "bulk_over_shear_modulus": 2.3, "young_moduli_along_x_y_z_GPa": [37.9, 37.9, 39.7], "linear_compressibilities_along_x_y_z_per_TPa": [8.61, 8.61, 13.4], "longitudinal_sound_speed_km_per_s": 3.57, "transverse_sound_speed_km_per_s": 1.87, "mean_sound_speed_km_per_s": 2.09, "debye_temperature_K": 251, "minimum_lattice_thermal_conductivity_W_per_m_K": 0.66}, "structure": {"cell": {"a": 8.227, "c": 6.242}, "sites": [["K", "6c", 0.1542, 0.8458, 0], ["Ta", "2b", "1/3", "2/3", 0.4953], ["F", "2a", 0, 0, 0.258], ["F", "2b", "1/3", "2/3", 0.8099], ["F", "6c", 0.2008, 0.7992, 0.5733], ["F", "6c", 0.438, 0.562, 0.2889]], "relaxed_in": "r²SCAN", "starting_structure": "a measured one from the Crystallography Open Database"}, "ground_state": {"method": "r²SCAN", "program": "dft", "energy_above_hull_meV_per_atom": 0, "magnetic_order": "none"}, "run_times": {"this_property": ["r²SCAN relaxation in a fixed cell for the elastic constants, 5 runs (24 atoms, 80 k-points): from 12 s (2 steps) to 40 s (5 steps) on 16 vCPUs (AMD EPYC), summing to 2.3 min."]}}